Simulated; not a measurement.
{"formula": "Rb2MnP4O12", "space_group": "P2_1/c", "property": "orbital make-up of the electronic states", "method": {"name": "r²SCAN+U (U = 1.7 eV on Mn), with Löwdin's projections of the states", "program": "our DFT code", "known_error": "In our tests on eleven compounds of Cr to Ni, VASP's U, which acts on other orbitals than our DFT code's, gave the d states 1 to 9 points more of the valence edge, in one made the lowest empty state another band's, and moved the d states' centre up by up to 0.4 eV and the anion's p down by up to 0.6 in the five where those were compared, while another choice of orbitals often changes a share by 10 to 60% of itself."}, "notes": ["Our DFT code projects the states on free atoms' orbitals, made orthogonal by Löwdin's method, and our own script averages over energy, so counts and shares are approximate.", "A shell's centre is the mean energy of the middle 80% of its filled states, over all its element's atoms, and its marks are the means around their 10% and 90% points. Its count includes its share of the bonds, so a formally empty shell has one too.", "Energies are from the valence-band top, and states are counted down to −12 eV, or −17 for Rb 4p. A shell may have gaps between its marks, so its centre is a mean and needn't be a level. Weight in a distant band can pull a mark far out, and the centre too.", "The U lowers the filled states of the shell that it acts on and raises the empty ones, so these figures depend on its size.", "The shares of the highest filled and the lowest empty state are means over any states that are degenerate with them. Those within 0.3 eV can differ, since a flatter band nearby can outweigh that state.", "These states are calculated without spin–orbit coupling, which would split Rb 4p.", "The remaining notes are on the crystal's structure and ground state.", "In our tests on oxides of divalent Mn or Ni, the gap in r²SCAN with a U was mostly too narrow, by up to 1.8 eV.", "r²SCAN+U can choose the wrong magnetic order, or give one to a crystal that really has none."], "caution": "Some of these results are doubtful; see the notes after them.", "structure": {"cell": {"a": 7.83, "b": 13.077, "c": 12.321, "beta": 116.11}, "sites": [["Rb", "4e", 0.0614, 0.118, 0.1364], ["Rb", "4e", 0.4335, 0.1366, 0.8393], ["Mn", "4e", 0.244, 0.1498, 0.483], ["P", "4e", 0.0799, 0.5899, 0.9125], ["P", "4e", 0.117, 0.6858, 0.7039], ["P", "4e", 0.4271, 0.6679, 0.3393], ["P", "4e", 0.4462, 0.5676, 0.1283], ["O", "4e", 0.0572, 0.2487, 0.3389], ["O", "4e", 0.0708, 0.0207, 0.382], ["O", "4e", 0.0964, 0.1436, 0.6002], ["O", "4e", 0.1231, 0.5993, 0.6283], ["O", "4e", 0.1709, 0.6523, 0.84], ["O", "4e", 0.2381, 0.6117, 0.0466], ["O", "4e", 0.3027, 0.7455, 0.2326], ["O", "4e", 0.3245, 0.6257, 0.4051], ["O", "4e", 0.382, 0.2163, 0.091], ["O", "4e", 0.4098, 0.1402, 0.3764], ["O", "4e", 0.4551, 0.0435, 0.606], ["O", "4e", 0.4528, 0.5755, 0.2603]], "relaxed_in": "r²SCAN+U (U = 1.7 eV on Mn)", "starting_structure": "a calculated one from the Materials Project"}, "values": {"filled_shells": {"Rb 4p": {"electrons_per_atom": 6.0, "centre_eV": -9.24, "lower_mark_eV": -9.5, "upper_mark_eV": -8.8}, "Mn 3d": {"electrons_per_atom": 5.1, "centre_eV": -1.6, "lower_mark_eV": -4.5, "upper_mark_eV": -0.1}, "P 3p": {"electrons_per_atom": 1.1, "centre_eV": -6.49, "lower_mark_eV": -10.5, "upper_mark_eV": -2.9}, "O 2p": {"electrons_per_atom": 5.0, "centre_eV": -3.98, "lower_mark_eV": -7.8, "upper_mark_eV": -1.7}}, "shares_within_0.3_eV_of_the_valence_band_top_percent": {"Mn 3d": 63, "O 2p": 30, "P 3p": 1, "the rest": 5}, "shares_within_0.3_eV_of_the_conduction_band_bottom_percent": {"O 2p": 3, "P 3p": 1, "the rest": 96}, "shares_of_the_highest_filled_state_percent": {"Mn 3d": 62, "O 2p": 31, "P 3p": 1, "the rest": 5}, "shares_of_the_lowest_empty_state_percent": {"O 2p": 2, "the rest": 97}}, "ground_state": {"method": "r²SCAN+U", "program": "our DFT code", "energy_above_hull_meV_per_atom": 0, "magnetic_order": "antiferromagnetic", "kind_of_order_is_decided_in_this_method": false}, "notes_on_the_results": {"notes": ["What a shell has below the lowest energy that is counted, as in the 2s bands of N, O and F, is left out, so its count can be short. That limit may run through a band here, so the marks and centres of P 3p may depend on it.", "The highest energy at which Rb 4p holds most of the states is −8.95 eV, and the next band begins 1.10 eV above that.", "The rest of the states lies in shells that aren't named, such as most elements' outer s, or in no orbital, as between the atoms. At the conduction-band bottom it is so large that the named shells are a poor description. Most metals' empty p shells aren't projected on, so their neighbours' counts and shares take in part of that weight.", "The remaining notes are on the crystal's structure and ground state.", "The magnetic order is undecided, since the lowest states are too close to rank with confidence.", "The gap depends on the order: in r²SCAN+U and on the same k-points, another state, with a net moment of 2.5 μB per formula unit, has a gap that is 0.08 eV narrower."]}, "run_times": {"this_property": ["Our DFT code, r²SCAN+U single point with density of states (76 atoms, 36 k-points, 200-point k-mesh for the density of states, spin-polarised): 30 min on 16 vCPUs (AMD EPYC)."]}}